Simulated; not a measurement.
{"formula": "K2Fe(SO4)2·2H2O", "space_group": "P-1", "property": "effective masses", "method": {"name": "r²SCAN+U without spin–orbit coupling or phonons, as the bare bands' conductivity masses, averaged over each edge's carriers at 300 K", "program": "The DFT code and BoltzTraP2 26.3.1"}, "notes": ["A carrier's mass is the harmonic mean over directions.", "The distance to the next band is the least at one k-point, among the states within 0.1 eV of the edge.", "The moments are held in their order, which a real crystal may have lost at 300 K. Another order, even of nearly the same energy, can halve or double a heavy mass.", "Values are capped at 50 mₑ. A heavier mass is only rough, and the interpolation's noise can make it far too light.", "These masses can depend strongly on the U, and with the same U two codes differed by a quarter in one of our tests. Real carriers in such a crystal may hop as small polarons, which are left out.", "The remaining notes are on the crystal's structure and ground state.", "In our tests on oxides, the gap in r²SCAN with a U missed measured ones by 0.5 eV on average, and was about as often too wide as too narrow.", "r²SCAN+U can choose the wrong magnetic order, or give one to a crystal that really has none."], "caution": "Some of these results are doubtful; see the notes after them.", "structure": {"cell": {"a": 5.384, "b": 6.466, "c": 7.277, "alpha": 110.37, "beta": 95.7, "gamma": 105.89}, "sites": [["K", "2i", 0.2841, 0.6777, 0.2618], ["Fe", "1a", 0, 0, 0], ["H", "2i", 0.1334, 0.9649, 0.6725], ["H", "2i", 0.1646, 0.1611, 0.3969], ["S", "2i", 0.3618, 0.6923, 0.7772], ["O", "2i", 0.0355, 0.0152, 0.3011], ["O", "2i", 0.1576, 0.7265, 0.9011], ["O", "2i", 0.2696, 0.4487, 0.6324], ["O", "2i", 0.4015, 0.857, 0.6749], ["O", "2i", 0.3877, 0.261, 0.0847]], "relaxed_in": "r²SCAN+U (U = 2.5 eV on Fe)", "starting_structure": "a calculated one from the Materials Project"}, "values": {"electron_mass_mₑ": "over 50", "electron_masses_by_direction_mₑ": {"at 19° from the normal to the bc plane": "over 50", "at 5° from the normal to the ab plane": "over 50", "at 15° from b": "over 50"}, "electron_density_of_states_mass_mₑ": 26, "effective_density_of_conduction_states_at_300_K_per_cm3": 3.3e+21, "distance_to_the_next_conduction_band_of_its_spin_eV": 0.09, "hole_mass_mₑ": "over 50", "hole_masses_by_direction_mₑ": {"at 3° from [110]": "over 50", "at 15° from [011]": "over 50", "at 19° from [101]": "over 50"}, "hole_density_of_states_mass_mₑ": 28, "effective_density_of_valence_states_at_300_K_per_cm3": 3.6e+21, "distance_to_the_next_valence_band_of_its_spin_eV": 1.24}, "ground_state": {"method": "r²SCAN+U", "program": "dft", "energy_above_hull_meV_per_atom": 0, "magnetic_order": "antiferromagnetic"}, "notes_on_the_results": {"notes": ["Electrons: 370 mₑ at 19° from the normal to the bc plane, 1100 at 5° from the normal to the ab plane and 1700 at 15° from b, with a harmonic mean of 710. Their density-of-states mass, with all bands and valleys, is 25.8 mₑ. At the edge's own wavevector, the next band of its spin lies 0.11 eV higher. Among the states within 0.1 eV of the edge, that vertical distance falls to about 0.09 eV.", "Holes: 420 mₑ at 3° from [110], 2400 at 15° from [011] and 13000 at 19° from [101], with a harmonic mean of 1100. Their density-of-states mass, with all bands and valleys, is 27.6 mₑ. At the edge's own wavevector, the next band of its spin lies 1.24 eV lower. Among the states within 0.1 eV of the edge, that vertical distance is no smaller.", "The magnetic cell is twice as large as the crystal's primitive cell. That folds the bands, so the next band can be the same one, brought from another wavevector."], "on_the_method": {"known_error": "We have no test on magnets or on bands as narrow as its electrons' and holes', whose masses depend strongly on the functional and the U, and whose real carriers often hop as small polarons."}}, "run_times": {"this_property": ["r²SCAN+U single point with band energies, 4 runs (38 atoms, 105 k-points, spin-polarised): from 54 s (bands at 40 k-points) to 3.3 min (bands at 320 k-points) on 16 vCPUs (AMD EPYC), summing to 8.0 min.", "BoltzTraP2, band interpolation and Boltzmann transport (38 atoms, 6 bands, 61 irreducible k-points): 3 s on 4 vCPUs (AMD EPYC).", "Together these used 2.1 vCPU-hours."]}}